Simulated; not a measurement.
{"material": "amorphous B₄₀H₄₀C₂₀ at 1.297 g/cm³", "family": "covalent amorphous films", "design": {"base": "B", "second": "H", "second_percent": 40, "third": "C", "third_percent": 20, "fourth": null, "fourth_percent": 0, "packing": 62}, "nominal_atomic_percent": {"B": 40.0, "C": 20.0, "H": 40.0}, "method": "One cell of this glass, which learned potentials quenched from the melt and DFT then relaxed. One cell's values scatter about the glass's. Springs hindered gas molecules from forming while it was hot, and where there is Si they also hinder any O from bonding to C or H. The density is an input. So fast a quench leaves far more dangling bonds than a real film has, and the composition may really crystallise or unmix. VASP then calculated the cells in r²SCAN+rVV10 at one k-point, without spin. A cell counts as relaxed if no force is over 0.15 eV/Å. A learned potential proposes how the ions follow a strain or a field, and directions in which it slides are pinned. That can leave one cell's modulus a fifth too high. The moduli are Voigt's averages, an upper bound. Neighbours are counted within 0.4 Å of the sum of their covalent radii but not across four-membered rings, and their means are over the atoms other than hydrogen. The mean bond length averages each kind of bond's median, and leaves out bonds to hydrogen. The formation energy is from the elements' crystals and molecules, whose runs had their own cutoff and k-meshes, with no correction. The electrons' responses are plain r²SCAN's. The spectrum is of independent electrons on a finer mesh, with the empty bands raised by HSE06's shift. The index is at 633 nm, from ε∞ in a finite field, with that spectrum's dispersion. A defect's absorption can pull a cell's index below √ε∞.", "check_against_measurements": {"summary": "Against measurements on deposited films, at their measured densities, this method's mean error, and its root-mean-square error in a change, were: Young's modulus 15% high and 31% (9 cases, and 4 with no value); index 31% high and 76% (10 cases, and 7 with no value); dielectric constant κ 4% low and 23% (13 cases, and 1 with no value). Over amorphous materials of all sorts, they were 1% high and 2% for 50 bond lengths, and 1% high and 13% for 53 coordination numbers. The index did no better than predicting no change. No formation energy or thermal conductivity was compared.", "properties": {"Young's modulus": {"bar": "missed, with an error in a change of 31%, against a bar of 22% and 143% for predicting no change", "least_change_taken_as_resolved": "37%"}, "dielectric constant κ": {"bar": "missed, with an error in a change of 23%, against a bar of 15% and 40% for predicting no change", "least_change_taken_as_resolved": "27%"}, "mean bond length": {"bar": "missed, with an error in a change of 2.7% among films, against a bar of 2% and 22% for predicting no change", "least_change_taken_as_resolved": "4%"}, "mean coordination number": {"bar": "missed, with an error in a change of 13% (15% among films), against a bar of 10% and 69% for predicting no change", "least_change_taken_as_resolved": "17%"}}, "failed": {"refractive index": "an error in a change of 76%, against a bar of 3.5% and 18% for predicting no change"}}, "atoms_in_the_cell": {"B": 56, "C": 28, "H": 56}, "density_g_per_cm3": 1.297, "youngs_modulus_gpa": 38.08, "mean_coordination": 4.488, "mean_bond_length_angstrom": 1.695, "formation_energy_ev_per_atom": 0.05, "pressure_gpa": -0.085, "bulk_modulus_gpa": 26.514, "shear_modulus_gpa": 15.104, "failures": [], "structure_from_the_learned_potential": {"cubic_cell_side_angstrom": 10.852, "positions_angstrom": {"B": [[1.286, 6.718, 7.872], [2.236, 2.796, 2.035], [2.818, 3.315, 4.844], [5.585, 1.246, 6.279], [7.515, 3.718, 9.286], [6.69, 4.449, 5.665], [1.425, 4.304, 4.361], [1.969, 1.26, 2.969], [0.665, 8.668, 10.775], [2.916, 6.05, 8.486], [1.055, 3.983, 2.651], [0.675, 6.889, 0.221], [6.235, 3.387, 4.172], [3.922, 2.1, 1.451], [0.596, 2.258, 2.463], [6.716, 1.544, 8.46], [2.349, 7.996, 10.695], [0.984, 7.662, 3.408], [6.006, 2.757, 5.693], [7.372, 6.682, 2.131], [1.11, 2.829, 5.272], [10.561, 7.575, 8.321], [2.328, 6.237, 0.439], [0.003, 6.087, 9.302], [0.086, 3.202, 3.883], [3.428, 6.751, 9.992], [6.56, 3.765, 7.195], [5.599, 7.514, 3.467], [3.314, 2.359, 3.424], [3.522, 3.896, 6.998], [3.087, 2.709, 0.255], [9.358, 7.951, 2.839], [2.689, 7.866, 8.724], [7.381, 9.008, 1.325], [3.238, 8.274, 3.838], [10.848, 9.053, 9.221], [1.311, 3.884, 7.659], [10.296, 7.643, 10.04], [7.746, 7.491, 10.313], [6.83, 2.668, 1.565], [4.994, 4.345, 8.133], [2.79, 6.248, 2.112], [1.083, 5.233, 10.473], [1.129, 8.536, 8.012], [0.643, 1.54, 4.114], [2.731, 4.08, 3.204], [7.074, 0.49, 0.15], [2.74, 5.133, 9.984], [2.314, 1.608, 4.711], [6.497, 5.137, 4.261], [4.977, 2.889, 7.089], [1.45, 5.127, 8.776], [1.719, 9.214, 9.497], [4.41, 3.659, 5.467], [4.883, 5.511, 3.692], [4.909, 6.001, 6.535]], "C": [[4.701, 2.133, 2.71], [7.828, 1.649, 0.949], [9.852, 1.514, 8.134], [9.834, 3.432, 6.82], [6.582, 4.047, 0.799], [9.038, 2.651, 7.586], [4.993, 4.008, 9.69], [0.434, 3.007, 6.768], [6.271, 3.87, 10.215], [7.007, 7.545, 0.911], [2.911, 8.882, 5.234], [3.882, 5.335, 7.479], [8.86, 6.477, 2.524], [7.114, 0.354, 9.42], [0.456, 1.736, 7.699], [5.979, 2.559, 2.893], [6.392, 10.213, 0.993], [8.738, 9.208, 2.126], [5.767, 7.283, 6.826], [3.714, 3.937, 10.308], [4.671, 8.636, 3.23], [5.062, 5.135, 5.211], [2.299, 7.341, 3.067], [5.311, 1.434, 7.767], [10.517, 8.144, 3.919], [3.786, 5.163, 2.664], [6.375, 6.334, 3.318], [7.605, 2.816, 8.014]], "H": [[9.491, 9.517, 1.374], [3.597, 8.387, 8.156], [5.156, 0.386, 5.57], [1.993, 9.47, 5.212], [0.556, 4.857, 2.043], [9.676, 7.47, 7.536], [9.056, 5.797, 3.352], [5.846, 4.674, 1.28], [10.146, 9.989, 9.085], [4.567, 0.8, 8.246], [10.685, 1.891, 1.626], [4.642, 8.644, 2.132], [7.563, 4.54, 0.861], [9.502, 4.321, 6.301], [10.305, 7.576, 4.832], [0.529, 4.337, 0.147], [0.887, 0.887, 7.163], [7.713, 6.435, 9.749], [1.087, 1.863, 8.594], [9.488, 0.56, 7.744], [2.601, 3.189, 7.506], [10.753, 0.673, 4.466], [2.267, 10.268, 9.553], [9.764, 1.444, 9.222], [8.532, 2.185, 0.309], [2.725, 8.069, 5.936], [3.681, 9.528, 5.654], [1.242, 6.455, 6.706], [4.256, 4.729, 1.781], [6.725, 7.273, 6.302], [1.204, 9.14, 7.008], [9.432, 6.106, 1.668], [0.491, 9.334, 0.886], [1.221, 5.362, 4.863], [10.67, 9.197, 4.178], [5.496, 9.841, 0.493], [9.795, 3.512, 4.04], [3.005, 8.629, 0.614], [8.511, 4.247, 9.677], [2.293, 2.096, 10.453], [0.188, 6.744, 1.292], [6.101, 10.626, 1.964], [4.588, 6.907, 10.18], [7.623, 8.455, 9.613], [2.775, 0.809, 5.456], [9.194, 7.559, 10.599], [6.525, 10.33, 9.142], [5.969, 7.394, 7.892], [8.162, 0.051, 9.268], [2.234, 0.203, 2.474], [5.957, 7.48, 0.608], [8.398, 1.178, 1.755], [5.044, 9.592, 3.595], [9.892, 5.409, 9.153], [8.723, 10.073, 2.797], [5.234, 8.187, 6.517]]}}, "structure_relaxed_by_dft": {"cubic_cell_side_angstrom": 10.852, "positions_angstrom": {"B": [[1.253, 6.644, 7.816], [2.314, 2.908, 2.142], [2.796, 3.426, 4.979], [5.566, 1.093, 6.344], [7.542, 3.587, 9.327], [6.96, 4.058, 5.516], [1.42, 4.395, 4.408], [2.08, 1.361, 3.05], [0.602, 8.656, 10.684], [2.905, 6.062, 8.454], [1.09, 4.051, 2.701], [0.633, 6.903, 0.24], [6.343, 3.016, 4.228], [3.937, 2.089, 1.422], [0.673, 2.32, 2.517], [6.717, 1.479, 8.483], [2.309, 8.064, 10.623], [1.021, 7.774, 3.437], [5.988, 2.613, 5.716], [7.396, 6.698, 2.252], [1.13, 2.874, 5.324], [10.5, 7.441, 8.291], [2.313, 6.319, 0.398], [10.8, 6.0, 9.322], [0.118, 3.255, 3.919], [3.398, 6.825, 9.929], [6.677, 3.576, 7.1], [5.593, 7.516, 3.463], [3.412, 2.482, 3.552], [3.515, 3.816, 6.899], [3.066, 2.752, 0.29], [9.391, 7.969, 2.949], [2.629, 7.874, 8.619], [7.433, 9.024, 1.416], [3.209, 8.382, 3.803], [10.742, 8.973, 9.121], [1.263, 3.856, 7.729], [10.255, 7.573, 10.007], [7.687, 7.368, 10.394], [6.893, 2.741, 1.517], [4.901, 4.29, 8.123], [2.793, 6.357, 2.037], [1.085, 5.259, 10.498], [1.026, 8.44, 7.92], [0.705, 1.591, 4.138], [2.757, 4.198, 3.269], [7.13, 0.509, 0.197], [2.747, 5.187, 9.984], [2.36, 1.692, 4.792], [6.523, 5.305, 4.583], [5.044, 2.823, 7.151], [1.451, 5.113, 8.794], [1.614, 9.188, 9.369], [4.502, 3.622, 5.423], [4.853, 5.637, 3.668], [4.785, 6.009, 6.387]], "C": [[4.727, 2.226, 2.701], [7.881, 1.696, 0.937], [9.869, 1.396, 8.116], [9.863, 3.395, 6.894], [6.601, 4.113, 0.753], [9.079, 2.569, 7.614], [4.97, 3.976, 9.698], [0.467, 2.945, 6.813], [6.262, 3.872, 10.175], [7.017, 7.544, 1.024], [2.868, 9.126, 5.127], [3.908, 5.308, 7.452], [8.866, 6.492, 2.666], [7.12, 0.342, 9.482], [0.442, 1.542, 7.559], [6.052, 2.597, 2.826], [6.48, 10.241, 1.07], [8.806, 9.193, 2.164], [5.568, 7.35, 6.626], [3.69, 3.982, 10.331], [4.719, 8.673, 3.24], [5.018, 5.088, 5.105], [2.315, 7.445, 3.024], [5.305, 1.348, 7.832], [10.537, 8.166, 4.023], [3.781, 5.271, 2.647], [6.415, 6.34, 3.491], [7.645, 2.743, 8.014]], "H": [[9.525, 9.237, 1.314], [3.501, 8.422, 8.018], [5.176, 0.218, 5.637], [1.897, 9.625, 5.126], [0.62, 4.918, 2.061], [9.602, 7.282, 7.519], [9.089, 5.808, 3.489], [5.862, 4.727, 1.258], [10.0, 9.874, 8.95], [4.564, 0.73, 8.34], [10.814, 1.932, 1.644], [4.616, 8.785, 2.151], [7.569, 4.641, 0.789], [9.552, 4.347, 6.471], [10.373, 7.544, 4.916], [0.574, 4.344, 0.191], [0.677, 0.756, 6.839], [7.676, 6.261, 9.924], [1.19, 1.453, 8.355], [9.419, 0.459, 7.778], [2.673, 3.131, 7.514], [10.842, 0.685, 4.449], [2.131, 10.263, 9.379], [9.861, 1.363, 9.214], [8.61, 2.186, 0.28], [2.81, 8.378, 5.925], [3.609, 9.862, 5.436], [1.203, 6.346, 6.658], [4.254, 4.806, 1.771], [6.648, 7.154, 6.561], [1.068, 8.991, 6.878], [9.43, 6.154, 1.788], [0.411, 9.364, 0.77], [1.151, 5.445, 4.891], [10.62, 9.219, 4.331], [5.556, 9.88, 0.6], [9.821, 3.546, 4.075], [2.946, 8.734, 0.535], [8.569, 3.958, 9.806], [2.012, 2.397, 10.682], [0.183, 6.799, 1.338], [6.24, 10.679, 2.051], [4.565, 7.004, 10.114], [7.52, 8.269, 9.619], [2.832, 0.915, 5.553], [9.149, 7.492, 10.6], [6.537, 10.298, 9.238], [5.372, 7.763, 7.617], [8.179, 0.07, 9.332], [2.394, 0.311, 2.562], [5.95, 7.523, 0.747], [8.408, 1.231, 1.781], [5.113, 9.603, 3.663], [9.867, 5.27, 9.202], [8.98, 10.155, 2.661], [5.355, 8.144, 5.901]]}}, "run_times": ["melt and quenches on learned NEPs in LAMMPS, and an anneal on PET-MAD-S 1.6, 6 runs (140 atoms): 6,742 to 9,539 s each on 4 vCPUs (AMD EPYC).", "r²SCAN+rVV10 relaxation in VASP, 5 runs (140 atoms): 1,078 to 2,784 s each on 16 vCPUs (AMD EPYC, Intel Xeon).", "r²SCAN response to a field in VASP, 4 runs (140 atoms): 802 to 2,466 s each on 16 vCPUs (AMD EPYC, Intel Xeon).", "r²SCAN+rVV10 force constants in VASP, with no result: 543 s on 16 vCPUs (AMD EPYC).", "r²SCAN+rVV10 elastic constants in VASP, 5 runs (140 atoms): 840 to 2,565 s each on 16 vCPUs (AMD EPYC, Intel Xeon).", "HSE06 levels in VASP, 4 runs (140 atoms): 80 to 612 s each on 16 vCPUs (AMD EPYC).", "r²SCAN optical spectrum in VASP, 4 runs (140 atoms): 316 to 710 s each on 16 vCPUs (AMD EPYC, Intel Xeon).", "r²SCAN+rVV10 force constants in VASP, 3 runs (140 atoms): 940 to 1,123 s each on 16 vCPUs (AMD EPYC).", "a step, with no result: 8,116 s on 16 vCPUs (AMD EPYC)."]}